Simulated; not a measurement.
{"formula": "KLi6BiO6", "space_group": "R-3m", "property": "phonon spectrum", "method": {"name": "harmonic phonons by finite displacements in r²SCAN", "program": "The DFT code for the forces and phonopy 4.13 for the interpolation, with our own scripts for the force constants and sums", "known_error": "In our tests of r²SCAN on insulators without moments, the highest optical frequency at Γ, without any longitudinal shift, was typically 1.3% from the measured one (91 crystals) and the entropy at 298 K 1.2% (62), with nine in ten within about 6 and 4%, but one soft polar mode was 30% too low."}, "notes": ["The force constants are from frozen waves at 4 distinct wavevectors, on a superlattice that is at least 10 Å across.", "The LO–TO splitting is from Born charges and ε∞ found by perturbation theory with r²SCAN.", "The optical frequencies at Γ are without the shift of the longitudinal modes.", "The sums over the modes are given whether or not the crystal survives to each temperature, and leave out anharmonicity and thermal expansion.", "An instability between the calculated wavevectors could be missed, as could a weak one to a uniform strain.", "The Debye temperature is that of a Debye spectrum with the same mean frequency, and can lie far from the usual one, which rests on the sound waves.", "The dispersion's lines are in the reciprocal axes of the conventional cell, and run from Γ up to the wave that doubles the primitive cell. A point with * is interpolated, which is least sure for the lowest branches, and can make a real mode imaginary. At ζ = 0 the longitudinal modes have their shift for that direction.", "Wavevectors q are in the reciprocal axes of the conventional cell. After ≡ comes the shortest equivalent one.", "The vibrations are calculated without spin–orbit coupling, which can shift them with such heavy atoms.", "The remaining notes are on the crystal's structure and ground state.", "The gap in r²SCAN is typically 20 to 30% too narrow, by our tests."], "values": {"has_imaginary_modes": false, "highest_frequency_cm-1": 688, "optical_frequencies_at_gamma_cm-1": [91, 105, 105, 155, 216, 244, 244, 287, 287, 319, 324, 324, 368, 371, 371, 373, 377, 377, 396, 409, 446, 446, 467, 468, 498, 500, 500, 502, 502, 529, 529, 537, 541, 541, 572, 572, 583, 583, 595], "highest_longitudinal_frequency_at_gamma_cm-1": 680, "frequencies_at_zone_boundary_cm-1": {"q = (1/2, 0, 1/2)": [64, 88, 95, 98, 127, 132, 188, 216, 242, 260, 273, 291, 299, 299, 330, 347, 361, 366, 374, 392, 400, 413, 431, 433, 444, 448, 456, 459, 482, 484, 512, 512, 516, 544, 552, 554, 562, 573, 594, 605, 629, 662], "q = (0, 1/2, 1) ≡ (1/2, 1/2, 0)": [81, 99, 106, 115, 124, 127, 165, 243, 247, 251, 256, 271, 308, 308, 315, 334, 354, 358, 386, 386, 394, 417, 419, 425, 434, 442, 481, 487, 506, 509, 510, 514, 514, 524, 534, 542, 554, 574, 596, 618, 630, 685], "q = (0, 0, 3/2) ≡ (0, 1, 1/2)": [101, 108, 108, 109, 114, 114, 210, 210, 222, 222, 246, 317, 317, 325, 334, 334, 348, 362, 364, 403, 403, 416, 419, 419, 434, 434, 439, 439, 506, 516, 516, 529, 531, 531, 547, 575, 575, 577, 592, 592, 641, 673]}, "dispersion_cm-1": {"(ζ, 0, 0)": {"ζ = 0": [0, 0, 0, 91, 105, 118, 155, 216, 244, 244, 287, 309, 319, 324, 328, 368, 371, 371, 373, 377, 379, 396, 409, 446, 446, 467, 468, 498, 500, 502, 502, 529, 529, 537, 541, 541, 571, 572, 583, 583, 595, 680], "ζ = 3/4*": [82, 83, 109, 114, 118, 125, 181, 228, 233, 255, 258, 265, 308, 316, 331, 346, 355, 364, 374, 394, 397, 398, 418, 424, 425, 446, 490, 494, 497, 505, 506, 510, 516, 524, 537, 538, 566, 586, 596, 601, 631, 685], "ζ = 3/2": [81, 99, 106, 115, 124, 127, 165, 243, 247, 251, 256, 271, 308, 308, 315, 334, 354, 358, 386, 386, 394, 417, 419, 425, 434, 442, 481, 487, 506, 509, 510, 514, 514, 524, 534, 542, 554, 574, 596, 618, 630, 685]}, "(ζ, ζ, 0)": {"ζ = 0": [0, 0, 0, 91, 105, 118, 155, 216, 244, 244, 287, 309, 319, 324, 328, 368, 371, 371, 373, 377, 379, 396, 409, 446, 446, 467, 468, 498, 500, 502, 502, 529, 529, 537, 541, 541, 571, 572, 583, 583, 595, 680], "ζ = 1/3*": [69, 80, 100, 111, 115, 122, 178, 226, 244, 259, 261, 273, 295, 308, 335, 344, 356, 364, 386, 389, 391, 405, 418, 425, 433, 455, 485, 487, 505, 506, 509, 515, 518, 522, 540, 545, 554, 567, 590, 613, 628, 682], "ζ = 1/2": [81, 99, 106, 115, 124, 127, 165, 243, 247, 251, 256, 271, 308, 308, 315, 334, 354, 358, 386, 386, 394, 417, 419, 425, 434, 442, 481, 487, 506, 509, 510, 514, 514, 524, 534, 542, 554, 574, 596, 618, 630, 685]}, "(0, 0, ζ)": {"ζ = 0": [0, 0, 0, 105, 105, 105, 155, 223, 244, 244, 287, 287, 319, 324, 324, 368, 371, 371, 377, 377, 379, 396, 409, 446, 446, 467, 475, 500, 500, 502, 502, 529, 529, 537, 541, 541, 572, 572, 583, 583, 595, 678], "ζ = 3/4*": [92, 93, 93, 110, 110, 135, 205, 205, 206, 279, 279, 290, 290, 305, 339, 348, 351, 351, 394, 400, 400, 409, 409, 427, 432, 432, 467, 488, 490, 490, 491, 496, 496, 541, 552, 552, 578, 578, 602, 602, 625, 680], "ζ = 3/2": [101, 108, 108, 109, 114, 114, 210, 210, 222, 222, 246, 317, 317, 325, 334, 334, 348, 362, 364, 403, 403, 416, 419, 419, 434, 434, 439, 439, 506, 516, 516, 529, 531, 531, 547, 575, 575, 577, 592, 592, 641, 673]}}, "density_of_states": {"bin_width_cm-1": 40, "percent_of_modes": [0, 2, 10, 3, 2, 4, 6, 6, 6, 10, 10, 5, 12, 10, 7, 5, 2, 1]}, "mean_frequency_cm-1": 384, "mean_frequency_by_element_cm-1": {"K": 114, "Li": 458, "Bi": 156, "O": 392}, "debye_temperature_of_the_mean_frequency_K": 736, "widest_gap_cm-1": 20, "branch_groups": [{"branches": 6, "range_cm-1": [0, 135], "kinetic_energy_percent": {"K": 48, "Bi": 38, "O": 10}}, {"branches": 35, "range_cm-1": [155, 641], "kinetic_energy_percent": {"Li": 49, "O": 48}}, {"branches": 1, "range_cm-1": [658, 688], "kinetic_energy_percent": {"Li": 54, "O": 45}}], "zero_point_energy_meV_per_atom": 71.3, "vibrational_free_energy_meV_per_atom": {"50 K": 71, "100 K": 70, "200 K": 63, "298 K": 49, "600 K": -28, "1000 K": -185}, "vibrational_entropy_J_per_K_mol_atoms": {"50 K": 1.0, "100 K": 3.5, "200 K": 10.1, "298 K": 16.6, "600 K": 31.4, "1000 K": 43.5}, "isochoric_heat_capacity_J_per_K_mol_atoms": {"50 K": 2.1, "100 K": 5.8, "200 K": 13.9, "298 K": 18.5, "600 K": 23.0, "1000 K": 24.2}, "isochoric_specific_heat_at_298_K_J_per_g_K": 0.671, "mean_on_site_force_constant_N_per_m": {"K": 38, "Li": 91, "Bi": 480, "O": 163}, "rms_displacement_along_one_axis_at_298_K_Å": {"K": 0.135, "Li": 0.1, "Bi": 0.063, "O": 0.085}, "rms_displacement_along_one_axis_at_0_K_Å": {"K": 0.064, "Li": 0.077, "Bi": 0.027, "O": 0.057}, "rms_displacement_by_axis_at_298_K_Å": {"K": {"c": 0.151, "perpendicular to c": 0.126}, "Li": {"c": 0.094, "perpendicular to c": 0.102}, "Bi": {"c": 0.059, "perpendicular to c": 0.065}, "O": {"c": 0.083, "perpendicular to c": 0.086}}}, "structure": {"cell": {"a": 8.399, "c": 7.287}, "sites": [["K", "3a", 0, 0, 0], ["Li", "18g", 0.3448, 0, 0.5], ["Bi", "3b", 0, 0, 0.5], ["O", "18h", 0.1237, 0.8763, 0.6557]], "relaxed_in": "r²SCAN", "starting_structure": "a measured one from the Crystallography Open Database"}, "ground_state": {"method": "r²SCAN", "program": "dft", "energy_above_hull_meV_per_atom": 0, "magnetic_order": "none"}, "notes_on_the_results": {"notes": ["The zone's boundary is listed only where a wave doubles the cell. The softest mode there has 69% of its kinetic energy on Bi and 25% on O, and moves the atoms mostly perpendicular to c."]}, "run_times": {"this_property": ["r²SCAN single point (14 atoms, 160 k-points): 11 s on 4 vCPUs (AMD EPYC).", "r²SCAN single point, 43 runs: from 6 s (14 atoms, 160 k-points) to 16 s (28 atoms, 80 k-points) on 16 vCPUs (AMD EPYC), summing to 7.7 min.", "r²SCAN DFPT permittivity and Born charges with their ground state (14 atoms, 100 k-points, further k-points of its own for the field's response): 11 s on 16 vCPUs (AMD EPYC).", "phonopy, phonon spectrum and thermal properties from given force constants (14 atoms): 3 s on 4 vCPUs (AMD EPYC).", "phonopy, phonon density of states from given force constants (14 atoms): 3 s on 4 vCPUs (AMD EPYC).", "phonopy, phonon dispersion from given force constants (14 atoms): 2 s on 4 vCPUs (AMD EPYC).", "Together these used 2.1 vCPU-hours."]}}